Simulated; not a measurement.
{"formula": "Cu2BeGeS4", "space_group": "I-42m", "property": "Seebeck coefficient against doping and temperature", "of": {"carriers": "holes"}, "method": {"name": "Boltzmann equation at a constant relaxation time, on r²SCAN's bands with spin–orbit coupling", "program": "The DFT code and BoltzTraP2 26.3.1", "known_error": "In our tests on 18 doped crystals with gaps under 1 eV in r²SCAN, it missed 76 measured coefficients by 24 μV/K in the median, and nine in ten by under 100."}, "notes": ["BoltzTraP2 interpolated the bands from 207 k-points that symmetry leaves distinct, and misses further points near the edges by about 1 meV.", "Each mass is that of one parabolic band with as many holes and the same conductivity or Seebeck coefficient. Those are of the holes alone, and count the undoped crystal's own among them.", "The values without an axis are for grains of all orientations side by side.", "While one sign of carrier conducts, the coefficient depends on how the relaxation time changes with energy, and not on its length. The second set of values has scattering in proportion to the density of states, which in doped crystals missed measurements by more, nearly always falling short, and sometimes had the wrong sign.", "Doping only moves the Fermi level in the static crystal's bands, which is crude at 10²¹ per cm³. Phonon drag and polarons are left out, and whether the crystal can be so doped or so heated isn't calculated.", "The remaining notes are on the crystal's structure and ground state.", "r²SCAN puts Cu's and Ag's filled d levels too high, so such a compound's gap is typically 0.6 to 1.1 eV too narrow, and can close."], "caution": "Some of these results are doubtful; see the notes after them.", "values": {"net_doping_per_cm3": [1e+18, 1e+19, 1e+20, 1e+21], "seebeck_coefficient_microvolt_per_K": {"300 K": [542, 346, 165, 54], "600 K": [607, 449, 258, 114], "900 K": [-39, 408, 328, 164]}, "seebeck_coefficient_with_scattering_by_density_of_states_microvolt_per_K": {"300 K": [453, 264, 109, 7], "600 K": [489, 368, 181, 32], "900 K": [-231, 230, 234, 69]}, "seebeck_coefficient_by_axis_microvolt_per_K": {"a": {"300 K": [544, 348, 167, 56], "600 K": [597, 453, 262, 120], "900 K": [-129, 379, 334, 172]}, "c": {"300 K": [537, 341, 161, 50], "600 K": [625, 441, 250, 102], "900 K": [322, 473, 314, 146]}}, "conductivity_over_relaxation_time_1e18_per_ohm_m_s": {"300 K": [0.035, 0.35, 3.4, 25], "600 K": [0.032, 0.3, 2.9, 23], "900 K": [0.17, 0.29, 2.4, 20]}, "conductivity_over_relaxation_time_by_axis_1e18_per_ohm_m_s": {"a": {"300 K": [0.034, 0.34, 3.3, 25], "600 K": [0.031, 0.3, 2.9, 24], "900 K": [0.2, 0.3, 2.5, 21]}, "c": {"300 K": [0.039, 0.39, 3.7, 25], "600 K": [0.033, 0.32, 3.1, 23], "900 K": [0.1, 0.27, 2.4, 19]}}, "undoped_seebeck_coefficient_microvolt_per_K": {"600 K": -175, "900 K": -138}, "undoped_seebeck_coefficient_with_scattering_by_density_of_states_microvolt_per_K": {"600 K": -383, "900 K": -287}, "undoped_seebeck_coefficient_by_axis_microvolt_per_K": {"a": {"600 K": -285, "900 K": -220}, "c": {"600 K": 260, "900 K": 244}}, "undoped_conductivity_over_relaxation_time_1e18_per_ohm_m_s": {"600 K": 0.01, "900 K": 0.17}, "undoped_conductivity_over_relaxation_time_by_axis_1e18_per_ohm_m_s": {"a": {"600 K": 0.012, "900 K": 0.22}, "c": {"600 K": 0.0061, "900 K": 0.092}}, "undoped_carriers_of_each_sign_per_cm3": {"600 K": 1.2e+17, "900 K": 2.5e+18}, "fermi_level_below_the_valence_band_top_eV": {"300 K": [-0.09, -0.03, 0.05, 0.21], "600 K": [-0.25, -0.13, 0.0, 0.18], "900 K": [-0.35, -0.26, -0.08, 0.14]}, "conductivity_mass_in_electron_masses": {"300 K": [0.8, 0.8, 0.82, 1.1], "600 K": [0.93, 0.93, 0.96, 1.2], "900 K": [1.1, 1.1, 1.2, 1.4]}, "seebeck_mass_in_electron_masses": {"300 K": [1.5, 1.5, 1.5, 1.8], "600 K": [1.6, 1.6, 1.7, 2.1], "900 K": [1.9, 1.9, 2.0, 2.3]}, "highest_power_factor_over_relaxation_time_1e10_W_per_m_K2_s": {"300 K": 9.5, "600 K": 30, "900 K": 55}, "doping_at_that_power_factor_per_cm3": {"300 K": 1e+20, "600 K": 1e+21, "900 K": 1e+21}, "seebeck_coefficient_at_that_power_factor_microvolt_per_K": {"300 K": 139, "600 K": 114, "900 K": 164}, "gap_of_these_bands_eV": 0.68}, "structure": {"cell": {"a": 5.072, "c": 10.663}, "sites": [["Cu", "4d", 0, 0.5, 0.25], ["Be", "2a", 0, 0, 0], ["Ge", "2b", 0, 0, 0.5], ["S", "8i", 0.2398, 0.2398, 0.1198]], "relaxed_in": "r²SCAN", "starting_structure": "a calculated one, made by putting other elements into a structure from the Materials Project or the Crystallography Open Database and relaxing it with the learned potential PET-OMat"}, "ground_state": {"method": "r²SCAN", "program": "dft", "energy_above_hull_meV_per_atom": 26, "magnetic_order": "none"}, "notes_on_the_results": {"notes": ["The undoped crystal's own electrons and holes change the coefficient by 10 μV/K or more up to 10¹⁸ per cm³ at 600 K and up to 10¹⁹ at 900 K, and the second set's often at heavier doping and lower temperature too. Those values, of which some even have their sign reversed, hang on the gap, and on giving electrons and holes the same relaxation time. r²SCAN usually makes a gap too narrow. HSE06 gives these bands a gap of 1.53 eV.", "The bands have a gap of 0.68 eV, against a gap of 0.69 eV without spin–orbit coupling.", "Within 0.3 eV of their top, the valence bands have maxima at Γ (one valley) and at Γ (one valley, 0.03 eV lower).", "The undoped values hang on the gap, and the coefficient above all on the assumption that electrons and holes have the same relaxation time. At 300 K the gap is too wide for the sums to give them.", "The highest power factor is sought among the dopings of 10¹⁷ to 10²¹ per cm³ that give the coefficient the carriers' own sign, and leave the Fermi level within 0.5 eV of the gap. At 600 and 900 K it is still rising at one of those limits."]}, "run_times": {"this_property": ["r²SCAN+SOC single point with band energies, 3 runs (8 atoms, 128 k-points): from 11 s (bands at 38 k-points) to 29 s (bands at 122 k-points) on 16 vCPUs (AMD EPYC), summing to 60 s.", "BoltzTraP2, band interpolation and Boltzmann transport (8 atoms, 12 bands, 207 irreducible k-points): 8 s on 4 vCPUs (AMD EPYC).", "BoltzTraP2, band interpolation and search for valleys (8 atoms, 12 bands, 207 irreducible k-points): 5 s on 4 vCPUs (AMD EPYC).", "Together these used 17 vCPU-minutes."]}}